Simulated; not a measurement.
{"formula": "V2RhIrGe2", "space_group": "Pm", "property": "electric field gradients and quadrupole couplings", "method": {"name": "r²SCAN", "program": "dft", "known_error": "These runs use's own PAW data, which differ from the ground state's."}, "notes": ["The gradients are for atoms at rest. Vzz is the tensor's principal value of largest size. A coupling is the size of eQVzz/h, for the isotope's tabulated quadrupole moment Q (Stone, IAEA, INDC(NDS)-0833, 2021). A site's number counts its element's sites in the structure's order.", "Spin–orbit coupling is left out, which can move the gradients at and beside Ir. In our tests it moved some heavy elements' by next to nothing, and Bi's in Bi₂Se₃ by over half.", "The remaining notes are on the crystal's structure and ground state.", "In an intermetallic compound, boride, carbide or silicide of a transition metal, the gap in r²SCAN can be too wide as well as too narrow."], "caution": "Some of these results are doubtful; see the notes after them.", "values": {"sites": {"V1": {"Vzz_1e21_V_per_m2": 0.62, "asymmetry": 0.04, "isotope": "51V", "quadrupole_coupling_size_MHz": 0.777, "highest_NQR_line_MHz": 0.167}, "V2": {"Vzz_1e21_V_per_m2": 0.64, "asymmetry": 0.08, "isotope": "51V", "quadrupole_coupling_size_MHz": 0.799, "highest_NQR_line_MHz": 0.171}, "V3": {"Vzz_1e21_V_per_m2": 0.67, "asymmetry": 0.98, "isotope": "51V", "quadrupole_coupling_size_MHz": 0.837, "highest_NQR_line_MHz": 0.161}, "V4": {"Vzz_1e21_V_per_m2": 0.073, "asymmetry": 0.24, "isotope": "51V", "quadrupole_coupling_size_MHz": 0.092, "highest_NQR_line_MHz": 0.02}, "V5": {"Vzz_1e21_V_per_m2": -0.61, "asymmetry": 0.05, "isotope": "51V", "quadrupole_coupling_size_MHz": 0.769, "highest_NQR_line_MHz": 0.165}, "V6": {"Vzz_1e21_V_per_m2": 0.61, "asymmetry": 0.04, "isotope": "51V", "quadrupole_coupling_size_MHz": 0.766, "highest_NQR_line_MHz": 0.164}, "V7": {"Vzz_1e21_V_per_m2": 0.68, "asymmetry": 0.91, "isotope": "51V", "quadrupole_coupling_size_MHz": 0.852, "highest_NQR_line_MHz": 0.167}, "V8": {"Vzz_1e21_V_per_m2": 0.7, "asymmetry": 0.92, "isotope": "51V", "quadrupole_coupling_size_MHz": 0.885, "highest_NQR_line_MHz": 0.172}, "Rh1": {"Vzz_1e21_V_per_m2": -0.28, "asymmetry": 0.78}, "Rh2": {"Vzz_1e21_V_per_m2": 0.4, "asymmetry": 0.26}, "Rh3": {"Vzz_1e21_V_per_m2": 0.43, "asymmetry": 0.22}, "Rh4": {"Vzz_1e21_V_per_m2": -0.2, "asymmetry": 0.89}, "Ir1": {"Vzz_1e21_V_per_m2": 0.68, "asymmetry": 0.82, "Vzz_axis": "along its bonds to Ge and V", "isotope": "191Ir", "quadrupole_coupling_size_MHz": 13.4, "highest_NQR_line_MHz": 7.41}, "Ir2": {"Vzz_1e21_V_per_m2": -0.99, "asymmetry": 0.15, "Vzz_axis": "at 43° to its shortest bond (to V)", "isotope": "191Ir", "quadrupole_coupling_size_MHz": 19.5, "highest_NQR_line_MHz": 9.81}, "Ir3": {"Vzz_1e21_V_per_m2": -0.94, "asymmetry": 0.35, "Vzz_axis": "at 54° to its shortest bond (to V)", "isotope": "191Ir", "quadrupole_coupling_size_MHz": 18.6, "highest_NQR_line_MHz": 9.5}, "Ir4": {"Vzz_1e21_V_per_m2": 0.59, "asymmetry": 0.92, "Vzz_axis": "along its bonds to Ge and V", "isotope": "191Ir", "quadrupole_coupling_size_MHz": 11.7, "highest_NQR_line_MHz": 6.61}, "Ge1": {"Vzz_1e21_V_per_m2": 0.48, "asymmetry": 0.81, "isotope": "73Ge", "quadrupole_coupling_size_MHz": 2.26, "highest_NQR_line_MHz": 0.355}, "Ge2": {"Vzz_1e21_V_per_m2": 0.26, "asymmetry": 0.2, "isotope": "73Ge", "quadrupole_coupling_size_MHz": 1.24, "highest_NQR_line_MHz": 0.207}, "Ge3": {"Vzz_1e21_V_per_m2": -0.31, "asymmetry": 0.13, "isotope": "73Ge", "quadrupole_coupling_size_MHz": 1.45, "highest_NQR_line_MHz": 0.241}, "Ge4": {"Vzz_1e21_V_per_m2": -0.42, "asymmetry": 0.99, "isotope": "73Ge", "quadrupole_coupling_size_MHz": 2.01, "highest_NQR_line_MHz": 0.307}, "Ge5": {"Vzz_1e21_V_per_m2": 0.149, "asymmetry": 0.29, "isotope": "73Ge", "quadrupole_coupling_size_MHz": 0.707, "highest_NQR_line_MHz": 0.117}, "Ge6": {"Vzz_1e21_V_per_m2": 0.5, "asymmetry": 0.83, "isotope": "73Ge", "quadrupole_coupling_size_MHz": 2.36, "highest_NQR_line_MHz": 0.37}, "Ge7": {"Vzz_1e21_V_per_m2": 0.44, "asymmetry": 0.17, "isotope": "73Ge", "quadrupole_coupling_size_MHz": 2.06, "highest_NQR_line_MHz": 0.343}, "Ge8": {"Vzz_1e21_V_per_m2": 0.3, "asymmetry": 0.19, "isotope": "73Ge", "quadrupole_coupling_size_MHz": 1.44, "highest_NQR_line_MHz": 0.239}}}, "structure": {"cell": {"a": 7.076, "b": 4.085, "c": 13.546, "beta": 100.03}, "sites": [["V", "1a", 0, 0, 0], ["V", "1a", 0.25, 0, 0.749], ["V", "1a", 0.5, 0, 0.4989], ["V", "1a", 0.7497, 0, 0.249], ["V", "1b", 0.2499, 0.5, 0.2489], ["V", "1b", 0.5003, 0.5, 0.0001], ["V", "1b", 0.7495, 0.5, 0.749], ["V", "1b", 0.9995, 0.5, 0.4988], ["Rh", "1a", 0.0622, 0, 0.1872], ["Rh", "1a", 0.5625, 0, 0.6864], ["Rh", "1a", 0.8121, 0, 0.4361], ["Rh", "1b", 0.5629, 0.5, 0.1873], ["Ir", "1a", 0.3126, 0, 0.9372], ["Ir", "1b", 0.0619, 0.5, 0.6863], ["Ir", "1b", 0.3123, 0.5, 0.4362], ["Ir", "1b", 0.8124, 0.5, 0.937], ["Ge", "1a", 0.1225, 0, 0.3734], ["Ge", "1a", 0.3754, 0, 0.1258], ["Ge", "1a", 0.6244, 0, 0.8732], ["Ge", "1a", 0.8722, 0, 0.6228], ["Ge", "1b", 0.1251, 0.5, 0.8743], ["Ge", "1b", 0.3772, 0.5, 0.6246], ["Ge", "1b", 0.6269, 0.5, 0.374], ["Ge", "1b", 0.8754, 0.5, 0.1257]], "relaxed_in": "r²SCAN", "starting_structure": "a calculated one from the Open Quantum Materials Database"}, "ground_state": {"method": "r²SCAN", "program": "dft", "energy_above_hull_meV_per_atom": 20, "magnetic_order": "none"}, "notes_on_the_results": {"notes": ["By Löwdin's projections in the DFT code, Ir1's d orbitals hold 7.98 electrons, and dxy + dx²−y² − (dxz + dyz)/2 − dz² is +0.01, with z along the axis of Vzz; Ir2's d orbitals hold 7.97 electrons, and dxy + dx²−y² − (dxz + dyz)/2 − dz² is 0.00, with z along the axis of Vzz; Ir3's d orbitals hold 7.97 electrons, and dxy + dx²−y² − (dxz + dyz)/2 − dz² is 0.00, with z along the axis of Vzz. These counts move charge from anions to cations, so they compare only between sites with like neighbours, and to about 0.03 electron. A positive imbalance makes Vzz more positive, but uneven p orbitals, which aren't counted, often outweigh it.", "The gradient at Ir1, Ir2, Ir3 and Ir4 is less sure than the known error says.", "Where the asymmetry is near 1, Vzz's sign and axis say little."]}, "run_times": {"this_property": ["r²SCAN single point with electric field gradients (24 atoms, 120 k-points): 81 s on 4 vCPUs (Intel Xeon).", "r²SCAN single point (24 atoms, 120 k-points): 1.9 min on 16 vCPUs (Intel Xeon).", "Together these used 36 vCPU-minutes."]}}